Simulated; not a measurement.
{"series": "Exchange of hydroxide, oxide or water for C₆H₈O₇, to give M(VI) with 1 × citrate, at a net charge of −2", "what_changes": "the element M", "about": "These values are gathered from the members' own records, and the series may have further members that aren't given here. A pair of members is compared in the methods that have both. The methods disagree on it if two put it in opposite orders, each by more than any stated margin, and it's otherwise too close to tell if one is within that margin. Signs are counted likewise. A percentage is null where the mean size is within the margin. Agreement between methods doesn't show that they're right.", "quantities": [{"quantity": "log₁₀ K of exchange, with 12 outer waters", "methods_and_checks": ["Single points in def2-TZVPD and SMD water, with any CCSD(T) in a local approximation (DLPNO) and near its basis limit, on B3LYP-D4's structures and vibrations of the lowest forms that a learned potential proposed, at 25 °C. Any CCSD(T) has ωB97M-V's outer waters. All methods share their arrangements, which scatter by about 6 kJ/mol a solute, so small differences between members may be chance. We found too few measured constants of this sort to check it. As a rough guide, this is the check of our binding constants. Against 553 binding constants that were measured, or follow from measured constants, ωB97M-V's values with 12 outer waters were 2.5 powers of ten off on average (50% of their mean size), with a mean error of +1.8."], "members": [{"member": "Mo", "note": "[MoO₄]²⁻ + C₆H₈O₇ ⇌ [MoO₂(C₆H₅O₇)(OH)]²⁻ + H₂O.", "ωB97M-V": 7.0, "PBE0-D3(BJ)": 4.6, "r²SCAN-D4": 4.8}, {"member": "W", "note": "[WO₄]²⁻ + C₆H₈O₇ ⇌ [WO₂(C₆H₅O₇)(OH)]²⁻ + H₂O.", "ωB97M-V": 9.9, "PBE0-D3(BJ)": 7.5, "r²SCAN-D4": 7.6}], "agreement": {"margin": 0.5, "all methods": {"on_each_member's_sign": {"agree": 2, "disagree": 0}, "on_each_pair's_order": {"agree": 1, "disagree": 0}}, "PBE0-D3(BJ) against ωB97M-V": {"on_each_member's_sign": {"agree": 2, "disagree": 0}, "on_each_pair's_order": {"agree": 1, "disagree": 0}, "mean_difference": -2.4, "mean_absolute_difference_as_percent_of_the_mean_size": 28.4, "mean_absolute_difference_in_changes_between_members_as_percent_of_their_mean_size": 0.0}, "r²SCAN-D4 against ωB97M-V": {"on_each_member's_sign": {"agree": 2, "disagree": 0}, "on_each_pair's_order": {"agree": 1, "disagree": 0}, "mean_difference": -2.25, "mean_absolute_difference_as_percent_of_the_mean_size": 26.6, "mean_absolute_difference_in_changes_between_members_as_percent_of_their_mean_size": 3.4}}}, {"quantity": "log₁₀ K of exchange, with no outer waters", "methods_and_checks": ["Single points in def2-TZVPD and SMD water, with any CCSD(T) in a local approximation (DLPNO) and near its basis limit, on B3LYP-D4's structures and vibrations of the lowest forms that a learned potential proposed, at 25 °C. Each species' form was chosen by ωB97M-V, allowing for outer waters, and so needn't be its lowest without them, or in another method. We found too few measured constants of this sort to check it. As a rough guide, this is the check of our binding constants. Against 553 binding constants that were measured, or follow from measured constants, ωB97M-V's values with no outer waters were 9.3 powers of ten off on average (185% of their mean size), with a mean error of +9.3."], "members": [{"member": "Mo", "note": "[MoO₄]²⁻ + C₆H₈O₇ ⇌ [MoO₂(C₆H₅O₇)(OH)]²⁻ + H₂O.", "ωB97M-V": 14.1, "PBE0-D3(BJ)": 14.2, "r²SCAN-D4": 15.5, "LC-ωPBE-D3(BJ)": 15.6}, {"member": "W", "note": "[WO₄]²⁻ + C₆H₈O₇ ⇌ [WO₂(C₆H₅O₇)(OH)]²⁻ + H₂O.", "ωB97M-V": 18.0, "PBE0-D3(BJ)": 18.0, "r²SCAN-D4": 19.0, "LC-ωPBE-D3(BJ)": 19.6}], "agreement": {"margin": 0.5, "all methods": {"on_each_member's_sign": {"agree": 2, "disagree": 0}, "on_each_pair's_order": {"agree": 1, "disagree": 0}}, "PBE0-D3(BJ) against ωB97M-V": {"on_each_member's_sign": {"agree": 2, "disagree": 0}, "on_each_pair's_order": {"agree": 1, "disagree": 0}, "mean_difference": 0.05, "mean_absolute_difference_as_percent_of_the_mean_size": 0.3, "mean_absolute_difference_in_changes_between_members_as_percent_of_their_mean_size": 2.6}, "r²SCAN-D4 against ωB97M-V": {"on_each_member's_sign": {"agree": 2, "disagree": 0}, "on_each_pair's_order": {"agree": 1, "disagree": 0}, "mean_difference": 1.2, "mean_absolute_difference_as_percent_of_the_mean_size": 7.5, "mean_absolute_difference_in_changes_between_members_as_percent_of_their_mean_size": 10.3}, "LC-ωPBE-D3(BJ) against ωB97M-V": {"on_each_member's_sign": {"agree": 2, "disagree": 0}, "on_each_pair's_order": {"agree": 1, "disagree": 0}, "mean_difference": 1.55, "mean_absolute_difference_as_percent_of_the_mean_size": 9.7, "mean_absolute_difference_in_changes_between_members_as_percent_of_their_mean_size": 2.6}}}, {"quantity": "the product's shortest bond from the centre to that ligand, in Å", "methods_and_checks": ["B3LYP-D4 in C-PCM water, with no outer waters. Each species' form was chosen by ωB97M-V, allowing for outer waters, and so needn't be its lowest without them, or in another method."], "members": [{"member": "Mo", "note": "In [MoO₂(C₆H₅O₇)(OH)]²⁻.", "B3LYP-D4": 1.946}, {"member": "W", "note": "In [WO₂(C₆H₅O₇)(OH)]²⁻.", "B3LYP-D4": 1.959}]}]}